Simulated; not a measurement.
{"material": "amorphous Sc₀.₉Si₀.₁O₁.₅₅ on GaN", "family": "amorphous insulators on GaN and silicon carbide", "design": {"channel": "GaN", "host": "Sc", "guest": "Si", "share": 0.1, "nitrogen": 0}, "what": "one periodic stack of amorphous Sc₀.₉Si₀.₁O₁.₅₅ and GaN(0001), with two interfaces", "formula": "Ga120Sc40H18N120O77Si4", "method": "Quenched from the melt with the learned potential PET-MAD, and partly relaxed in r²SCAN with the channel's inner planes held. The barriers use this stack's line-up, HSE06 edges for the channel, and dielectric-dependent PBE0 edges for the vibrating glass. The channel is two mirrored halves, whose backs are capped with hydrogen and face each other across a gap.", "check_against_measurements": {"summary": "Barriers for holes were compared with 18 photoemission values from three groups, mostly of simple oxides on GaN. A change of insulator within one group's values was 0.63 eV off, against 1.03 eV for predicting no change, but among the metal oxides alone it was hardly better than predicting no change. Barriers for electrons failed the same check (1.6 eV off, no better than no change), and oxynitrides, the interface's own dipole and the other properties are unchecked.", "properties": {"barrier for holes": {"bar": "missed, with an error in a change of 0.63 eV, where 0.5 was allowed and predicting no change gives 1.03", "least_change_taken_as_resolved": "0.65 eV"}}, "failed": {"barrier for electrons": "an error in a change of 1.63 eV, against a bar of 0.50 and 1.60 for predicting no change"}}, "caveats": ["The hybrid's gaps of these glasses can miss those of real films by about 2 eV either way. Silica's is 9.9 eV against a measured 8.9 (Afanas'ev and Stesmans, 2000), and MgO's barriers on GaN are 2.3 eV for holes and 0.1 for electrons, against a measured 1.2 and 2.8 (Supardan and colleagues, 2019)."], "caution": "Some of these results are doubtful; see the notes after them.", "quench_ps": 13.8, "barriers_ev": {"electrons": 1.764, "holes": 1.248}, "r2scan_gap_at_one_k_point_ev": 2.347, "largest_force_left_ev_angstrom": 0.074, "structure_from_learned_potential": {"lattice_angstrom": [[9.567, 5.524, 0.0], [-9.567, 5.524, 0.0], [0.0, 0.0, 46.213]], "sites_fractional": [["Ga", 0.0029, 0.5043, 0.6062], ["Ga", 0.166, 0.8362, 0.6087], ["Ga", 0.9975, 0.0016, 0.6108], ["Ga", 0.1666, 0.3355, 0.6063], ["Ga", 0.3336, 0.67, 0.6074], ["Ga", 0.3315, 0.1682, 0.6079], ["Ga", 0.4984, 0.5008, 0.6024], ["Ga", 0.6664, 0.8388, 0.6056], ["Ga", 0.4998, 0.0052, 0.6072], ["Ga", 0.6643, 0.3348, 0.6074], ["Ga", 0.8287, 0.6704, 0.606], ["Ga", 0.8333, 0.1725, 0.6072], ["N", 0.1677, 0.6717, 0.5933], ["N", 0.3304, 0.0011, 0.5934], ["N", 0.1629, 0.1662, 0.594], ["N", 0.3308, 0.5023, 0.5922], ["N", 0.4987, 0.8373, 0.5935], ["N", 0.4981, 0.3324, 0.5928], ["N", 0.6667, 0.6706, 0.5914], ["N", 0.8356, 0.0056, 0.5942], ["N", 0.6668, 0.1705, 0.5927], ["N", 0.8334, 0.5049, 0.594], ["N", 0.9979, 0.8357, 0.595], ["N", 0.0014, 0.3375, 0.5929], ["Ga", 0.1671, 0.6679, 0.5511], ["Ga", 0.3329, 1.0, 0.5514], ["Ga", 0.1659, 0.166, 0.5516], ["Ga", 0.332, 0.5003, 0.5503], ["Ga", 0.4995, 0.8339, 0.5511], ["Ga", 0.4996, 0.3318, 0.5506], ["Ga", 0.6674, 0.6677, 0.5498], ["Ga", 0.8348, 0.0013, 0.5515], ["Ga", 0.6667, 0.1669, 0.551], ["Ga", 0.8332, 0.5004, 0.5511], ["Ga", 0.0004, 0.8345, 0.5517], ["Ga", 0.0001, 0.3336, 0.5508], ["N", 0.0, 0.5, 0.5371], ["N", 0.1667, 0.8333, 0.5371], ["N", 0.0, 0.0, 0.5371], ["N", 0.1667, 0.3333, 0.5371], ["N", 0.3333, 0.6667, 0.5371], ["N", 0.3333, 0.1667, 0.5371], ["N", 0.5, 0.5, 0.5371], ["N", 0.6667, 0.8333, 0.5371], ["N", 0.5, 0.0, 0.5371], ["N", 0.6667, 0.3333, 0.5371], ["N", 0.8333, 0.6667, 0.5371], ["N", 0.8333, 0.1667, 0.5371], ["Ga", 0.0, 0.5, 0.4947], ["Ga", 0.1667, 0.8333, 0.4947], ["Ga", 0.0, 0.0, 0.4947], ["Ga", 0.1667, 0.3333, 0.4947], ["Ga", 0.3333, 0.6667, 0.4947], ["Ga", 0.3333, 0.1667, 0.4947], ["Ga", 0.5, 0.5, 0.4947], ["Ga", 0.6667, 0.8333, 0.4947], ["Ga", 0.5, 0.0, 0.4947], ["Ga", 0.6667, 0.3333, 0.4947], ["Ga", 0.8333, 0.6667, 0.4947], ["Ga", 0.8333, 0.1667, 0.4947], ["N", 0.1667, 0.6667, 0.4809], ["N", 0.3333, 1.0, 0.4809], ["N", 0.1667, 0.1667, 0.4809], ["N", 0.3333, 0.5, 0.4809], ["N", 0.5, 0.8333, 0.4809], ["N", 0.5, 0.3333, 0.4809], ["N", 0.6667, 0.6667, 0.4809], ["N", 0.8333, 1.0, 0.4809], ["N", 0.6667, 0.1667, 0.4809], ["N", 0.8333, 0.5, 0.4809], ["N", 0.0, 0.8333, 0.4809], ["N", 1.0, 0.3333, 0.4809], ["Ga", 0.1667, 0.6667, 0.4385], ["Ga", 0.3333, 1.0, 0.4385], ["Ga", 0.1667, 0.1667, 0.4385], ["Ga", 0.3333, 0.5, 0.4385], ["Ga", 0.5, 0.8333, 0.4385], ["Ga", 0.5, 0.3333, 0.4385], ["Ga", 0.6667, 0.6667, 0.4385], ["Ga", 0.8333, 1.0, 0.4385], ["Ga", 0.6667, 0.1667, 0.4385], ["Ga", 0.8333, 0.5, 0.4385], ["Ga", 0.0, 0.8333, 0.4385], ["Ga", 1.0, 0.3333, 0.4385], ["N", 0.0, 0.5, 0.4247], ["N", 0.1667, 0.8333, 0.4247], ["N", 0.0, 0.0, 0.4247], ["N", 0.1667, 0.3333, 0.4247], ["N", 0.3333, 0.6667, 0.4247], ["N", 0.3333, 0.1667, 0.4247], ["N", 0.5, 0.5, 0.4247], ["N", 0.6667, 0.8333, 0.4247], ["N", 0.5, 0.0, 0.4247], ["N", 0.6667, 0.3333, 0.4247], ["N", 0.8333, 0.6667, 0.4247], ["N", 0.8333, 0.1667, 0.4247], ["Ga", 0.0, 0.5, 0.3823], ["Ga", 0.1667, 0.8333, 0.3823], ["Ga", 0.0, 0.0, 0.3823], ["Ga", 0.1667, 0.3333, 0.3823], ["Ga", 0.3333, 0.6667, 0.3823], ["Ga", 0.3333, 0.1667, 0.3823], ["Ga", 0.5, 0.5, 0.3823], ["Ga", 0.6667, 0.8333, 0.3823], ["Ga", 0.5, 0.0, 0.3823], ["Ga", 0.6667, 0.3333, 0.3823], ["Ga", 0.8333, 0.6667, 0.3823], ["Ga", 0.8333, 0.1667, 0.3823], ["N", 0.1667, 0.6667, 0.3685], ["N", 0.3333, 1.0, 0.3685], ["N", 0.1667, 0.1667, 0.3685], ["N", 0.3333, 0.5, 0.3685], ["N", 0.5, 0.8333, 0.3685], ["N", 0.5, 0.3333, 0.3685], ["N", 0.6667, 0.6667, 0.3685], ["N", 0.8333, 1.0, 0.3685], ["N", 0.6667, 0.1667, 0.3685], ["N", 0.8333, 0.5, 0.3685], ["N", 0.0, 0.8333, 0.3685], ["N", 1.0, 0.3333, 0.3685], ["H", 0.3333, 1.0, 0.3464], ["H", 0.1667, 0.1667, 0.3464], ["H", 0.3333, 0.5, 0.3464], ["H", 0.5, 0.8333, 0.3464], ["H", 0.6667, 0.6667, 0.3464], ["H", 0.6667, 0.1667, 0.3464], ["H", 0.8333, 0.5, 0.3464], ["H", 0.0, 0.8333, 0.3464], ["H", 1.0, 0.3333, 0.3464], ["Ga", 0.0016, 0.5, 0.0024], ["Ga", 0.1728, 0.8328, 0.9991], ["Ga", 0.003, 0.993, 0.0025], ["Ga", 0.1679, 0.3254, 0.0001], ["Ga", 0.3331, 0.6609, 0.9982], ["Ga", 0.3395, 0.1655, 0.9996], ["Ga", 0.506, 0.4965, 0.9979], ["Ga", 0.667, 0.831, 0.0004], ["Ga", 0.5021, 0.9955, 0.9988], ["Ga", 0.6696, 0.3328, 0.9992], ["Ga", 0.8396, 0.6648, 0.9991], ["Ga", 0.8394, 0.1599, 0.0027], ["N", 0.1716, 0.6667, 0.0141], ["N", 0.3377, 0.9984, 0.0135], ["N", 0.1719, 0.1634, 0.0142], ["N", 0.3363, 0.4942, 0.0119], ["N", 0.4989, 0.8284, 0.0136], ["N", 0.5037, 0.3323, 0.0139], ["N", 0.6706, 0.6641, 0.0129], ["N", 0.8341, 0.9922, 0.0155], ["N", 0.6708, 0.1638, 0.0128], ["N", 0.8334, 0.4977, 0.0143], ["N", 0.0049, 0.828, 0.0141], ["N", 0.0041, 0.3317, 0.0143], ["Ga", 0.1684, 0.6678, 0.0561], ["Ga", 0.3338, 0.9997, 0.0558], ["Ga", 0.1681, 0.1668, 0.0564], ["Ga", 0.3343, 0.4997, 0.0553], ["Ga", 0.4995, 0.8327, 0.0558], ["Ga", 0.5005, 0.3336, 0.0559], ["Ga", 0.6672, 0.666, 0.0555], ["Ga", 0.8329, 0.9983, 0.0571], ["Ga", 0.6665, 0.1663, 0.0558], ["Ga", 0.8326, 0.4998, 0.0563], ["Ga", 0.0007, 0.8319, 0.0563], ["Ga", 0.001, 0.3334, 0.0566], ["N", 0.0, 0.5, 0.0701], ["N", 0.1667, 0.8333, 0.0701], ["N", 0.0, 0.0, 0.0701], ["N", 0.1667, 0.3333, 0.0701], ["N", 0.3333, 0.6667, 0.0701], ["N", 0.3333, 0.1667, 0.0701], ["N", 0.5, 0.5, 0.0701], ["N", 0.6667, 0.8333, 0.0701], ["N", 0.5, 0.0, 0.0701], ["N", 0.6667, 0.3333, 0.0701], ["N", 0.8333, 0.6667, 0.0701], ["N", 0.8333, 0.1667, 0.0701], ["Ga", 0.0, 0.5, 0.1124], ["Ga", 0.1667, 0.8333, 0.1124], ["Ga", 0.0, 0.0, 0.1124], ["Ga", 0.1667, 0.3333, 0.1124], ["Ga", 0.3333, 0.6667, 0.1124], ["Ga", 0.3333, 0.1667, 0.1124], ["Ga", 0.5, 0.5, 0.1124], ["Ga", 0.6667, 0.8333, 0.1124], ["Ga", 0.5, 0.0, 0.1124], ["Ga", 0.6667, 0.3333, 0.1124], ["Ga", 0.8333, 0.6667, 0.1124], ["Ga", 0.8333, 0.1667, 0.1124], ["N", 0.1667, 0.6667, 0.1263], ["N", 0.3333, 1.0, 0.1263], ["N", 0.1667, 0.1667, 0.1263], ["N", 0.3333, 0.5, 0.1263], ["N", 0.5, 0.8333, 0.1263], ["N", 0.5, 0.3333, 0.1263], ["N", 0.6667, 0.6667, 0.1263], ["N", 0.8333, 1.0, 0.1263], ["N", 0.6667, 0.1667, 0.1263], ["N", 0.8333, 0.5, 0.1263], ["N", 0.0, 0.8333, 0.1263], ["N", 1.0, 0.3333, 0.1263], ["Ga", 0.1667, 0.6667, 0.1686], ["Ga", 0.3333, 1.0, 0.1686], ["Ga", 0.1667, 0.1667, 0.1686], ["Ga", 0.3333, 0.5, 0.1686], ["Ga", 0.5, 0.8333, 0.1686], ["Ga", 0.5, 0.3333, 0.1686], ["Ga", 0.6667, 0.6667, 0.1686], ["Ga", 0.8333, 1.0, 0.1686], ["Ga", 0.6667, 0.1667, 0.1686], ["Ga", 0.8333, 0.5, 0.1686], ["Ga", 0.0, 0.8333, 0.1686], ["Ga", 1.0, 0.3333, 0.1686], ["N", 0.0, 0.5, 0.1825], ["N", 0.1667, 0.8333, 0.1825], ["N", 0.0, 0.0, 0.1825], ["N", 0.1667, 0.3333, 0.1825], ["N", 0.3333, 0.6667, 0.1825], ["N", 0.3333, 0.1667, 0.1825], ["N", 0.5, 0.5, 0.1825], ["N", 0.6667, 0.8333, 0.1825], ["N", 0.5, 0.0, 0.1825], ["N", 0.6667, 0.3333, 0.1825], ["N", 0.8333, 0.6667, 0.1825], ["N", 0.8333, 0.1667, 0.1825], ["Ga", 0.0, 0.5, 0.2248], ["Ga", 0.1667, 0.8333, 0.2248], ["Ga", 0.0, 0.0, 0.2248], ["Ga", 0.1667, 0.3333, 0.2248], ["Ga", 0.3333, 0.6667, 0.2248], ["Ga", 0.3333, 0.1667, 0.2248], ["Ga", 0.5, 0.5, 0.2248], ["Ga", 0.6667, 0.8333, 0.2248], ["Ga", 0.5, 0.0, 0.2248], ["Ga", 0.6667, 0.3333, 0.2248], ["Ga", 0.8333, 0.6667, 0.2248], ["Ga", 0.8333, 0.1667, 0.2248], ["N", 0.1667, 0.6667, 0.2387], ["N", 0.3333, 1.0, 0.2387], ["N", 0.1667, 0.1667, 0.2387], ["N", 0.3333, 0.5, 0.2387], ["N", 0.5, 0.8333, 0.2387], ["N", 0.5, 0.3333, 0.2387], ["N", 0.6667, 0.6667, 0.2387], ["N", 0.8333, 1.0, 0.2387], ["N", 0.6667, 0.1667, 0.2387], ["N", 0.8333, 0.5, 0.2387], ["N", 0.0, 0.8333, 0.2387], ["N", 1.0, 0.3333, 0.2387], ["H", 0.3333, 1.0, 0.2607], ["H", 0.1667, 0.1667, 0.2607], ["H", 0.3333, 0.5, 0.2607], ["H", 0.5, 0.8333, 0.2607], ["H", 0.6667, 0.6667, 0.2607], ["H", 0.6667, 0.1667, 0.2607], ["H", 0.8333, 0.5, 0.2607], ["H", 0.0, 0.8333, 0.2607], ["H", 1.0, 0.3333, 0.2607], ["O", 0.5055, 0.0372, 0.6462], ["Sc", 0.0084, 0.854, 0.682], ["O", 0.1326, 0.5943, 0.9118], ["O", 0.0036, 0.0037, 0.9633], ["O", 0.4132, 0.2569, 0.7622], ["O", 0.5268, 0.7811, 0.8001], ["O", 0.0385, 0.1842, 0.8114], ["O", 0.6802, 0.352, 0.6469], ["O", 0.4993, 0.1482, 0.6998], ["O", 0.1489, 0.2948, 0.7631], ["O", 0.571, 0.6408, 0.6883], ["O", 0.3828, 0.8758, 0.9047], ["O", 0.2773, 0.0995, 0.9049], ["Sc", 0.5094, 0.3188, 0.9339], ["Si", 0.573, 0.5938, 0.8861], ["Sc", 0.1601, 0.4247, 0.8379], ["O", 0.9346, 0.6482, 0.7624], ["O", 0.6702, 0.8162, 0.6446], ["Sc", 0.1894, 0.3899, 0.7258], ["O", 0.5097, 0.5297, 0.6418], ["O", 0.0084, 0.5205, 0.9631], ["Sc", 0.101, 0.4518, 0.9381], ["O", 0.111, 0.9912, 0.7919], ["O", 0.5082, 0.9894, 0.9584], ["Sc", 0.5172, 0.9436, 0.7168], ["Sc", 0.6024, 0.4252, 0.7749], ["Sc", 0.6673, 0.1835, 0.6705], ["Si", 0.6909, 0.0364, 0.8359], ["O", 0.1661, 0.8351, 0.6493], ["O", 0.855, 0.6772, 0.9584], ["O", 0.6271, 0.8427, 0.7333], ["Sc", 0.559, 0.043, 0.8863], ["Sc", 0.6751, 0.7274, 0.8162], ["O", 0.5294, 0.9415, 0.8469], ["Sc", 0.8981, 0.192, 0.8901], ["O", 0.5893, 0.5992, 0.7793], ["O", 0.7166, 0.3322, 0.7646], ["Sc", 0.8489, 0.4596, 0.7349], ["O", 0.1976, 0.8151, 0.8423], ["Sc", 0.8462, 0.5135, 0.6666], ["O", 0.5395, 0.011, 0.7568], ["Sc", 0.0262, 0.6819, 0.9373], ["O", 0.6454, 0.8123, 0.9603], ["Sc", 0.3605, 0.8036, 0.8211], ["O", 0.7532, 0.1623, 0.859], ["O", 0.8187, 0.8678, 0.7833], ["Sc", 0.0557, 0.5767, 0.784], ["Sc", 0.5845, 0.6411, 0.7312], ["O", 0.6691, 0.3245, 0.9594], ["Sc", 0.2266, 0.2257, 0.792], ["O", 0.01, 0.4389, 0.7514], ["Sc", 0.9183, 0.7782, 0.8711], ["Si", 0.643, 0.6693, 0.6567], ["O", 0.6288, 0.4707, 0.7285], ["Sc", 0.8453, 0.0291, 0.7146], ["O", 0.8488, 0.1017, 0.7532], ["O", 0.0053, 0.9959, 0.6512], ["O", 0.2579, 0.6685, 0.7873], ["O", 0.9059, 0.8728, 0.7195], ["Sc", 0.4792, 0.7999, 0.9363], ["O", 0.7619, 0.9385, 0.8362], ["O", 0.8564, 0.1369, 0.9626], ["O", 0.7902, 0.6634, 0.6506], ["Sc", 0.388, 0.5876, 0.783], ["Sc", 0.3343, 0.0064, 0.934], ["O", 0.0431, 0.9783, 0.8579], ["Sc", 0.3439, 0.5088, 0.6688], ["O", 0.3183, 0.1627, 0.6474], ["O", 0.5517, 0.1787, 0.9133], ["O", 0.3814, 0.5532, 0.7404], ["O", 0.8402, 0.2029, 0.6464], ["O", 0.0007, 0.1138, 0.9145], ["Sc", 0.3394, 0.0111, 0.6715], ["O", 0.6965, 0.0361, 0.9102], ["O", 0.564, 0.3382, 0.8144], ["Sc", 0.7092, 0.1794, 0.9408], ["O", 0.4971, 0.4223, 0.8902], ["Sc", 0.4522, 0.2844, 0.719], ["O", 0.0261, 0.2094, 0.6995], ["O", 0.127, 0.2892, 0.9591], ["O", 0.1723, 0.3396, 0.6472], ["O", 0.9041, 0.3152, 0.9196], ["Sc", 0.9596, 0.2618, 0.7805], ["Sc", 0.9498, 0.9786, 0.8194], ["Sc", 0.6718, 0.9417, 0.7718], ["O", 0.3888, 0.0028, 0.8068], ["O", 0.6959, 0.0512, 0.6959], ["O", 0.0141, 0.4223, 0.811], ["Sc", 0.9558, 0.8405, 0.7603], ["O", 0.8367, 0.3672, 0.6947], ["Sc", 0.688, 0.6791, 0.9412], ["O", 0.7401, 0.6687, 0.8964], ["Sc", 0.214, 0.7285, 0.8806], ["O", 0.1797, 0.8436, 0.9584], ["O", 0.5405, 0.496, 0.9576], ["Sc", 0.4593, 0.3787, 0.8425], ["Sc", 0.23, 0.9924, 0.8275], ["O", 0.3245, 0.6468, 0.9583], ["O", 0.7084, 0.1031, 0.8034], ["O", 0.0462, 0.7554, 0.8962], ["Sc", 0.1628, 0.147, 0.8824], ["O", 0.5228, 0.6722, 0.9088], ["O", 0.0078, 0.5125, 0.6468], ["Sc", 0.1686, 0.1687, 0.6722], ["O", 0.1781, 0.5043, 0.6925], ["O", 0.3671, 0.1728, 0.96], ["Sc", 0.9972, 0.337, 0.6713], ["O", 0.2685, 0.6255, 0.85], ["Si", 0.9951, 0.131, 0.9493], ["Sc", 0.5567, 0.1479, 0.7861], ["O", 0.2881, 0.1911, 0.8412], ["O", 0.9897, 0.6652, 0.6932], ["O", 0.5612, 0.6031, 0.8509], ["O", 0.3349, 0.8456, 0.6954], ["O", 0.098, 0.2957, 0.8714], ["O", 0.1829, 0.0199, 0.6954], ["O", 0.3206, 0.6538, 0.6471], ["Sc", 0.1828, 0.6828, 0.6747], ["O", 0.3183, 0.3415, 0.6991], ["O", 0.326, 0.4238, 0.8129], ["O", 0.8558, 0.7484, 0.8306]]}, "structure_after_r2scan": {"lattice_angstrom": [[9.567, 5.524, 0.0], [-9.567, 5.524, 0.0], [0.0, 0.0, 46.213]], "sites_fractional": [["Ga", 0.0015, 0.5022, 0.6063], ["Ga", 0.1643, 0.8341, 0.6086], ["Ga", 0.9963, 0.9995, 0.6108], ["Ga", 0.1649, 0.3332, 0.6067], ["Ga", 0.332, 0.6674, 0.6079], ["Ga", 0.3299, 0.1663, 0.608], ["Ga", 0.4964, 0.4989, 0.6025], ["Ga", 0.6648, 0.8366, 0.6062], ["Ga", 0.4983, 0.0032, 0.6072], ["Ga", 0.6628, 0.3328, 0.6073], ["Ga", 0.8268, 0.6685, 0.6061], ["Ga", 0.8315, 0.1702, 0.6073], ["N", 0.1666, 0.6698, 0.5935], ["N", 0.329, 0.9995, 0.5935], ["N", 0.1615, 0.1645, 0.594], ["N", 0.3289, 0.5002, 0.5924], ["N", 0.4973, 0.835, 0.5937], ["N", 0.4966, 0.331, 0.5928], ["N", 0.6651, 0.6689, 0.5916], ["N", 0.8337, 0.003, 0.5944], ["N", 0.6655, 0.1687, 0.5927], ["N", 0.8324, 0.5035, 0.594], ["N", 0.9963, 0.8337, 0.5949], ["N", 1.0, 0.3356, 0.5931], ["Ga", 0.1671, 0.6677, 0.5513], ["Ga", 0.3327, 0.9999, 0.5514], ["Ga", 0.1657, 0.1659, 0.5517], ["Ga", 0.3316, 0.5001, 0.5505], ["Ga", 0.4993, 0.8336, 0.5513], ["Ga", 0.4993, 0.3316, 0.5507], ["Ga", 0.6673, 0.6676, 0.5499], ["Ga", 0.8345, 0.0009, 0.5517], ["Ga", 0.6666, 0.1667, 0.551], ["Ga", 0.8332, 0.5004, 0.5512], ["Ga", 0.0002, 0.8342, 0.5518], ["Ga", 0.0001, 0.3334, 0.551], ["N", 0.0, 0.5, 0.5371], ["N", 0.1667, 0.8333, 0.5371], ["N", 0.0, 0.0, 0.5371], ["N", 0.1667, 0.3333, 0.5371], ["N", 0.3333, 0.6667, 0.5371], ["N", 0.3333, 0.1667, 0.5371], ["N", 0.5, 0.5, 0.5371], ["N", 0.6667, 0.8333, 0.5371], ["N", 0.5, 0.0, 0.5371], ["N", 0.6667, 0.3333, 0.5371], ["N", 0.8333, 0.6667, 0.5371], ["N", 0.8333, 0.1667, 0.5371], ["Ga", 0.0, 0.5, 0.4947], ["Ga", 0.1667, 0.8333, 0.4947], ["Ga", 0.0, 0.0, 0.4947], ["Ga", 0.1667, 0.3333, 0.4947], ["Ga", 0.3333, 0.6667, 0.4947], ["Ga", 0.3333, 0.1667, 0.4947], ["Ga", 0.5, 0.5, 0.4947], ["Ga", 0.6667, 0.8333, 0.4947], ["Ga", 0.5, 0.0, 0.4947], ["Ga", 0.6667, 0.3333, 0.4947], ["Ga", 0.8333, 0.6667, 0.4947], ["Ga", 0.8333, 0.1667, 0.4947], ["N", 0.1667, 0.6667, 0.4809], ["N", 0.3333, 1.0, 0.4809], ["N", 0.1667, 0.1667, 0.4809], ["N", 0.3333, 0.5, 0.4809], ["N", 0.5, 0.8333, 0.4809], ["N", 0.5, 0.3333, 0.4809], ["N", 0.6667, 0.6667, 0.4809], ["N", 0.8333, 1.0, 0.4809], ["N", 0.6667, 0.1667, 0.4809], ["N", 0.8333, 0.5, 0.4809], ["N", 0.0, 0.8333, 0.4809], ["N", 1.0, 0.3333, 0.4809], ["Ga", 0.1667, 0.6667, 0.4385], ["Ga", 0.3333, 1.0, 0.4385], ["Ga", 0.1667, 0.1667, 0.4385], ["Ga", 0.3333, 0.5, 0.4385], ["Ga", 0.5, 0.8333, 0.4385], ["Ga", 0.5, 0.3333, 0.4385], ["Ga", 0.6667, 0.6667, 0.4385], ["Ga", 0.8333, 1.0, 0.4385], ["Ga", 0.6667, 0.1667, 0.4385], ["Ga", 0.8333, 0.5, 0.4385], ["Ga", 0.0, 0.8333, 0.4385], ["Ga", 1.0, 0.3333, 0.4385], ["N", 0.0, 0.5, 0.4247], ["N", 0.1667, 0.8333, 0.4247], ["N", 0.0, 0.0, 0.4247], ["N", 0.1667, 0.3333, 0.4247], ["N", 0.3333, 0.6667, 0.4247], ["N", 0.3333, 0.1667, 0.4247], ["N", 0.5, 0.5, 0.4247], ["N", 0.6667, 0.8333, 0.4247], ["N", 0.5, 0.0, 0.4247], ["N", 0.6667, 0.3333, 0.4247], ["N", 0.8333, 0.6667, 0.4247], ["N", 0.8333, 0.1667, 0.4247], ["Ga", 0.0, 0.5, 0.3823], ["Ga", 0.1667, 0.8333, 0.3823], ["Ga", 0.0, 0.0, 0.3823], ["Ga", 0.1667, 0.3333, 0.3823], ["Ga", 0.3333, 0.6667, 0.3823], ["Ga", 0.3333, 0.1667, 0.3823], ["Ga", 0.5, 0.5, 0.3823], ["Ga", 0.6667, 0.8333, 0.3823], ["Ga", 0.5, 0.0, 0.3823], ["Ga", 0.6667, 0.3333, 0.3823], ["Ga", 0.8333, 0.6667, 0.3823], ["Ga", 0.8333, 0.1667, 0.3823], ["N", 0.1667, 0.6667, 0.3685], ["N", 0.3333, 1.0, 0.3685], ["N", 0.1667, 0.1667, 0.3685], ["N", 0.3333, 0.5, 0.3685], ["N", 0.5, 0.8333, 0.3685], ["N", 0.5, 0.3333, 0.3685], ["N", 0.6667, 0.6667, 0.3685], ["N", 0.8333, 1.0, 0.3685], ["N", 0.6667, 0.1667, 0.3685], ["N", 0.8333, 0.5, 0.3685], ["N", 0.0, 0.8333, 0.3685], ["N", 1.0, 0.3333, 0.3685], ["H", 0.3333, 1.0, 0.3464], ["H", 0.1667, 0.1667, 0.3464], ["H", 0.3333, 0.5, 0.3464], ["H", 0.5, 0.8333, 0.3464], ["H", 0.6667, 0.6667, 0.3464], ["H", 0.6667, 0.1667, 0.3464], ["H", 0.8333, 0.5, 0.3464], ["H", 0.0, 0.8333, 0.3464], ["H", 1.0, 0.3333, 0.3464], ["Ga", 0.0008, 0.5006, 0.002], ["Ga", 0.1712, 0.8341, 0.9993], ["Ga", 0.0015, 0.995, 0.0026], ["Ga", 0.1656, 0.3278, 0.9995], ["Ga", 0.3338, 0.6654, 0.998], ["Ga", 0.3379, 0.1672, 0.9996], ["Ga", 0.5046, 0.4985, 0.9981], ["Ga", 0.6664, 0.833, 0.0003], ["Ga", 0.5007, 0.9969, 0.9992], ["Ga", 0.6684, 0.3346, 0.9993], ["Ga", 0.8378, 0.6664, 0.9992], ["Ga", 0.8369, 0.162, 0.0026], ["N", 0.1699, 0.6676, 0.014], ["N", 0.3363, 0.0002, 0.0135], ["N", 0.1704, 0.1659, 0.014], ["N", 0.3344, 0.496, 0.0116], ["N", 0.4997, 0.8313, 0.014], ["N", 0.5025, 0.3338, 0.0139], ["N", 0.6695, 0.6659, 0.013], ["N", 0.8334, 0.995, 0.0155], ["N", 0.6694, 0.1658, 0.013], ["N", 0.833, 0.4993, 0.0141], ["N", 0.0035, 0.83, 0.0142], ["N", 0.0026, 0.3327, 0.0143], ["Ga", 0.1681, 0.6677, 0.0559], ["Ga", 0.3337, 1.0, 0.0558], ["Ga", 0.168, 0.1673, 0.0562], ["Ga", 0.3339, 0.4998, 0.055], ["Ga", 0.4997, 0.8331, 0.0558], ["Ga", 0.5003, 0.3338, 0.0558], ["Ga", 0.6671, 0.6664, 0.0555], ["Ga", 0.8326, 0.9986, 0.057], ["Ga", 0.6663, 0.1666, 0.0558], ["Ga", 0.8326, 0.5, 0.0561], ["Ga", 0.0004, 0.8321, 0.0562], ["Ga", 0.0009, 0.3337, 0.0565], ["N", 0.0, 0.5, 0.0701], ["N", 0.1667, 0.8333, 0.0701], ["N", 0.0, 0.0, 0.0701], ["N", 0.1667, 0.3333, 0.0701], ["N", 0.3333, 0.6667, 0.0701], ["N", 0.3333, 0.1667, 0.0701], ["N", 0.5, 0.5, 0.0701], ["N", 0.6667, 0.8333, 0.0701], ["N", 0.5, 0.0, 0.0701], ["N", 0.6667, 0.3333, 0.0701], ["N", 0.8333, 0.6667, 0.0701], ["N", 0.8333, 0.1667, 0.0701], ["Ga", 0.0, 0.5, 0.1124], ["Ga", 0.1667, 0.8333, 0.1124], ["Ga", 0.0, 0.0, 0.1124], ["Ga", 0.1667, 0.3333, 0.1124], ["Ga", 0.3333, 0.6667, 0.1124], ["Ga", 0.3333, 0.1667, 0.1124], ["Ga", 0.5, 0.5, 0.1124], ["Ga", 0.6667, 0.8333, 0.1124], ["Ga", 0.5, 0.0, 0.1124], ["Ga", 0.6667, 0.3333, 0.1124], ["Ga", 0.8333, 0.6667, 0.1124], ["Ga", 0.8333, 0.1667, 0.1124], ["N", 0.1667, 0.6667, 0.1263], ["N", 0.3333, 1.0, 0.1263], ["N", 0.1667, 0.1667, 0.1263], ["N", 0.3333, 0.5, 0.1263], ["N", 0.5, 0.8333, 0.1263], ["N", 0.5, 0.3333, 0.1263], ["N", 0.6667, 0.6667, 0.1263], ["N", 0.8333, 1.0, 0.1263], ["N", 0.6667, 0.1667, 0.1263], ["N", 0.8333, 0.5, 0.1263], ["N", 0.0, 0.8333, 0.1263], ["N", 1.0, 0.3333, 0.1263], ["Ga", 0.1667, 0.6667, 0.1686], ["Ga", 0.3333, 1.0, 0.1686], ["Ga", 0.1667, 0.1667, 0.1686], ["Ga", 0.3333, 0.5, 0.1686], ["Ga", 0.5, 0.8333, 0.1686], ["Ga", 0.5, 0.3333, 0.1686], ["Ga", 0.6667, 0.6667, 0.1686], ["Ga", 0.8333, 1.0, 0.1686], ["Ga", 0.6667, 0.1667, 0.1686], ["Ga", 0.8333, 0.5, 0.1686], ["Ga", 0.0, 0.8333, 0.1686], ["Ga", 1.0, 0.3333, 0.1686], ["N", 0.0, 0.5, 0.1825], ["N", 0.1667, 0.8333, 0.1825], ["N", 0.0, 0.0, 0.1825], ["N", 0.1667, 0.3333, 0.1825], ["N", 0.3333, 0.6667, 0.1825], ["N", 0.3333, 0.1667, 0.1825], ["N", 0.5, 0.5, 0.1825], ["N", 0.6667, 0.8333, 0.1825], ["N", 0.5, 0.0, 0.1825], ["N", 0.6667, 0.3333, 0.1825], ["N", 0.8333, 0.6667, 0.1825], ["N", 0.8333, 0.1667, 0.1825], ["Ga", 0.0, 0.5, 0.2248], ["Ga", 0.1667, 0.8333, 0.2248], ["Ga", 0.0, 0.0, 0.2248], ["Ga", 0.1667, 0.3333, 0.2248], ["Ga", 0.3333, 0.6667, 0.2248], ["Ga", 0.3333, 0.1667, 0.2248], ["Ga", 0.5, 0.5, 0.2248], ["Ga", 0.6667, 0.8333, 0.2248], ["Ga", 0.5, 0.0, 0.2248], ["Ga", 0.6667, 0.3333, 0.2248], ["Ga", 0.8333, 0.6667, 0.2248], ["Ga", 0.8333, 0.1667, 0.2248], ["N", 0.1667, 0.6667, 0.2387], ["N", 0.3333, 1.0, 0.2387], ["N", 0.1667, 0.1667, 0.2387], ["N", 0.3333, 0.5, 0.2387], ["N", 0.5, 0.8333, 0.2387], ["N", 0.5, 0.3333, 0.2387], ["N", 0.6667, 0.6667, 0.2387], ["N", 0.8333, 1.0, 0.2387], ["N", 0.6667, 0.1667, 0.2387], ["N", 0.8333, 0.5, 0.2387], ["N", 0.0, 0.8333, 0.2387], ["N", 1.0, 0.3333, 0.2387], ["H", 0.3333, 1.0, 0.2607], ["H", 0.1667, 0.1667, 0.2607], ["H", 0.3333, 0.5, 0.2607], ["H", 0.5, 0.8333, 0.2607], ["H", 0.6667, 0.6667, 0.2607], ["H", 0.6667, 0.1667, 0.2607], ["H", 0.8333, 0.5, 0.2607], ["H", 0.0, 0.8333, 0.2607], ["H", 1.0, 0.3333, 0.2607], ["O", 0.5015, 0.0305, 0.6462], ["Sc", 0.0025, 0.8492, 0.6822], ["O", 0.1234, 0.5903, 0.9117], ["O", 0.9964, 0.0048, 0.9635], ["O", 0.4284, 0.2385, 0.7609], ["O", 0.5034, 0.7659, 0.7992], ["O", 0.0027, 0.1708, 0.8119], ["O", 0.6766, 0.3475, 0.6466], ["O", 0.496, 0.144, 0.6987], ["O", 0.143, 0.3126, 0.7664], ["O", 0.5664, 0.6315, 0.6888], ["O", 0.3717, 0.8787, 0.9051], ["O", 0.2571, 0.0919, 0.9042], ["Sc", 0.5037, 0.3225, 0.9345], ["Si", 0.5659, 0.5924, 0.8866], ["Sc", 0.1371, 0.4268, 0.8392], ["O", 0.9152, 0.6411, 0.7626], ["O", 0.6623, 0.8093, 0.6452], ["Sc", 0.1796, 0.379, 0.726], ["O", 0.504, 0.5236, 0.642], ["O", 0.0001, 0.5121, 0.9625], ["Sc", 0.0684, 0.4299, 0.9345], ["O", 0.0878, 0.9858, 0.7925], ["O", 0.5067, 0.9951, 0.959], ["Sc", 0.5111, 0.9258, 0.7147], ["Sc", 0.5997, 0.4169, 0.7766], ["Sc", 0.6628, 0.1783, 0.6703], ["Si", 0.6641, 0.0253, 0.8344], ["O", 0.1619, 0.83, 0.649], ["O", 0.8509, 0.6766, 0.9587], ["O", 0.6225, 0.8332, 0.7327], ["Sc", 0.5417, 0.0421, 0.8854], ["Sc", 0.6498, 0.7114, 0.8155], ["O", 0.5039, 0.9346, 0.8463], ["Sc", 0.8741, 0.1771, 0.8889], ["O", 0.5643, 0.5804, 0.779], ["O", 0.7142, 0.3234, 0.7664], ["Sc", 0.8329, 0.4528, 0.7345], ["O", 0.1722, 0.8083, 0.8424], ["Sc", 0.8415, 0.5085, 0.6663], ["O", 0.5208, 0.9897, 0.7544], ["Sc", 0.0221, 0.6803, 0.9381], ["O", 0.6502, 0.8185, 0.9604], ["Sc", 0.339, 0.7927, 0.8203], ["O", 0.7315, 0.1505, 0.8579], ["O", 0.7959, 0.8506, 0.7828], ["Sc", 0.0354, 0.5701, 0.7838], ["Sc", 0.5737, 0.6295, 0.7323], ["O", 0.6616, 0.3239, 0.9595], ["Sc", 0.1872, 0.2185, 0.797], ["O", 0.9923, 0.4339, 0.7517], ["Sc", 0.9106, 0.7658, 0.8701], ["Si", 0.6368, 0.6627, 0.6571], ["O", 0.6291, 0.4656, 0.729], ["Sc", 0.8389, 0.023, 0.7152], ["O", 0.8378, 0.0929, 0.754], ["O", 0.0018, 0.9912, 0.6511], ["O", 0.2368, 0.6556, 0.7874], ["O", 0.9036, 0.8716, 0.7195], ["Sc", 0.4847, 0.8122, 0.9358], ["O", 0.7325, 0.9249, 0.8346], ["O", 0.8486, 0.1409, 0.9622], ["O", 0.7848, 0.6587, 0.6505], ["Sc", 0.3618, 0.5698, 0.7823], ["Sc", 0.3219, 0.0075, 0.9334], ["O", 0.0152, 0.9686, 0.8587], ["Sc", 0.3388, 0.5028, 0.6696], ["O", 0.3146, 0.1585, 0.6474], ["O", 0.5354, 0.1752, 0.9135], ["O", 0.3701, 0.5476, 0.7394], ["O", 0.8371, 0.1978, 0.6464], ["O", 0.9842, 0.112, 0.9147], ["Sc", 0.3342, 0.0051, 0.6711], ["O", 0.6749, 0.0262, 0.91], ["O", 0.5478, 0.3479, 0.8165], ["Sc", 0.6918, 0.1742, 0.9406], ["O", 0.486, 0.4213, 0.8915], ["Sc", 0.4528, 0.279, 0.7184], ["O", 0.0209, 0.2035, 0.7002], ["O", 0.1175, 0.2895, 0.9586], ["O", 0.1679, 0.3343, 0.6476], ["O", 0.8777, 0.3069, 0.9166], ["Sc", 0.9305, 0.2592, 0.7806], ["Sc", 0.9207, 0.9607, 0.8199], ["Sc", 0.6567, 0.9297, 0.7716], ["O", 0.3658, 0.9889, 0.8046], ["O", 0.6927, 0.0464, 0.6958], ["O", 0.9904, 0.4183, 0.8116], ["Sc", 0.942, 0.8351, 0.7606], ["O", 0.8303, 0.3621, 0.6944], ["Sc", 0.6859, 0.682, 0.9409], ["O", 0.7339, 0.6619, 0.8957], ["Sc", 0.2035, 0.7311, 0.8814], ["O", 0.1743, 0.8445, 0.9589], ["O", 0.5385, 0.4994, 0.958], ["Sc", 0.4361, 0.3762, 0.8438], ["Sc", 0.2138, 0.9859, 0.8262], ["O", 0.3363, 0.669, 0.9589], ["O", 0.6804, 0.0896, 0.8019], ["O", 0.0403, 0.7577, 0.8978], ["Sc", 0.141, 0.1388, 0.8821], ["O", 0.5236, 0.6763, 0.9094], ["O", 0.0036, 0.5074, 0.6469], ["Sc", 0.1647, 0.1631, 0.6723], ["O", 0.1707, 0.497, 0.693], ["O", 0.3596, 0.1751, 0.9599], ["Sc", 0.9916, 0.3311, 0.6717], ["O", 0.2507, 0.6253, 0.8507], ["Si", 0.985, 0.1299, 0.9494], ["Sc", 0.5266, 0.1284, 0.7806], ["O", 0.2629, 0.1826, 0.8408], ["O", 0.9836, 0.6601, 0.6929], ["O", 0.5442, 0.5988, 0.8518], ["O", 0.3267, 0.838, 0.6948], ["O", 0.078, 0.2915, 0.8719], ["O", 0.1788, 0.0143, 0.6952], ["O", 0.3151, 0.6464, 0.6474], ["Sc", 0.1751, 0.6753, 0.6746], ["O", 0.3123, 0.3337, 0.7], ["O", 0.2999, 0.4188, 0.8161], ["O", 0.8347, 0.7399, 0.8303]]}, "definitions": "The barrier for holes is the channel's valence edge less the insulator's, and that for electrons is the insulator's conduction edge less the channel's. By our own rule, the glass's valence edge passes over one filled level for every 20 anions, which in oxides usually puts it 0.2 to 0.7 eV under the highest, and with nitrogen can put it further. Its conduction edge passes over up to as many empty levels that are spread over fewer than ten atoms.", "notes_on_the_results": {"known_limit": "Against 12 measured cases on GaN and SiC, ten of this method's conduction edges were within about 0.8 eV, as often high as low. MgO's was about 3 eV too low, and that of an oxide of Al and Ti 1.5 eV too high. So a change in the barrier for electrons between insulators was no better than predicting none. "}, "run_times": ["r²SCAN and HSE06 on the channel's crystal (4 atoms): 11 s on 16 vCPUs (Intel Xeon).", "melt, quench and vibrations of the glass with PET-MAD, 6 runs (107 atoms): 1,843 to 2,151 s each on 4 vCPUs (AMD EPYC).", "r²SCAN relaxation of the glass in the DFT code, 6 runs (107 atoms): 164 to 900 s each on 16 vCPUs (AMD EPYC, Intel Xeon).", "levels of the glass in the DFT code, once with HSE06 and twice with dielectric-dependent PBE0, 6 runs (107 atoms): 231 to 603 s each on 16 vCPUs (AMD EPYC, Intel Xeon).", "melt and quench of the insulator on the channel with PET-MAD, 10 runs (289 atoms): 643 to 1,403 s each on 16 vCPUs (AMD EPYC, Intel Xeon).", "r²SCAN relaxation of the stack in the DFT code, 10 runs (379 atoms): 439 to 1,582 s each on 16 vCPUs (AMD EPYC, Intel Xeon)."]}